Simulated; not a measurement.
{"formula": "MgGa", "space_group": "Cmcm", "property": "relaxed structure and formation energy", "method": {"name": "r²SCAN", "program": "dft", "known_error": "On alloys and other crystals with few anions or none in our tests, it missed measured formation enthalpies by 0.05 eV per atom and volumes by 1.5% on average. Its competing phases and elements may have used any of our builds. Put on one zero, their energies agreed within 0.13 meV per atom in nine of ten, but about one magnetic run in fifty ended in another state."}, "notes": ["A learned potential took the relaxation's first steps, and DFT finished it. No distortion of lower symmetry was looked for, except any that an order of spins or orbitals brings, so the crystal may be unstable against one.", "The hull is built from a list of measured and predicted phases of these elements, in the same method. Most of those were relaxed by a learned potential and then loosely by DFT, which in a few left the potential's cell as it was.", "The states at the Fermi level are averaged over about 0.1 eV.", "The formation energy is relative to hcp Mg and α-Ga."], "values": {"formation_energy_eV_per_atom": -0.173, "energy_above_hull_meV_per_atom": 0, "cohesive_energy_eV_per_atom": 2.45, "band_gap_eV": 0.0, "states_at_fermi_level_per_eV_per_atom": 0.29, "unenhanced_sommerfeld_coefficient_mJ_per_K2_per_mol_of_atoms": 0.69, "density_g_per_cm3": 3.95, "volume_Å3_per_atom": 19.77, "magnetic_order": "none", "dimensions_of_bonding": 3, "is_polar": false, "nearest_neighbours_Å": {"Ga–Ga": 2.53, "Mg–Ga": 2.73}, "neighbours": {"Mg": "7 Ga (1 at 2.73, 2 at 2.90 and 4 at 2.92 Å)", "Ga": "2 Ga at 2.53 Å and 7 Mg (1 at 2.73, 2 at 2.90 and 4 at 2.92 Å)"}, "shortest_distances_of_other_pairs_Å": {"Mg–Mg": 3.41}, "lowest_mixture_of_other_formulas": [{"formula": "Mg2Ga", "space_group": "P-62c", "share_of_atoms": 0.5, "formation_energy_eV_per_atom": -0.154, "structure_is_from": "the Materials Project"}, {"formula": "MgGa2", "space_group": "P6_3/mmc", "share_of_atoms": 0.5, "formation_energy_eV_per_atom": -0.149, "structure_is_from": "the Materials Project"}], "energy_above_that_mixture_meV_per_atom": -22}, "measured": ["Measured on MgGa (I41/a): formation enthalpy -26 kJ/mol (referred to solid Mg and solid Ga).", "Measured on MgGa (I41/a): formation enthalpy -21.07 kJ/mol (derived from measured fusion and liquid mixing enthalpies, fusion and mixing calorimetry).", "Measured on MgGa (I41/a): volume 19.16 Å³/atom (diffraction)."], "structure": {"cell": {"a": 3.99, "b": 9.687, "c": 4.091}, "sites": [["Mg", "4c", 0, 0.1411, 0.25], ["Ga", "4c", 0, 0.4232, 0.25]], "relaxed_in": "r²SCAN", "before_relaxation": {"source": "a guess, made by putting other elements into another crystal's structure, and relaxing or resizing it with learned potentials", "space_group": "Cmcm", "cell": {"a": 3.97, "b": 9.792, "c": 4.048}, "sites": [["Mg", "4c", 0, 0.1409, 0.25], ["Ga", "4c", 0, 0.422, 0.25]]}}, "notes_on_the_results": {"notes": ["Another structure of this formula, one from the Materials Project in space group I4_1/a, lies 8 meV per atom above the crystal.", "The relaxed crystal is itself among the listed phases, one built by analogy with a form of CaGa.", "No moments survive from a start with parallel spins."]}, "run_times": {"relaxation_and_ground_state": ["The learned potential PET-MAD, first guess at the structure, which DFT may not use (4 atoms): 14 s on 4 vCPUs (Intel Xeon).", "r²SCAN single point, 3 runs (4 atoms): from 4 s (120 k-points, spin-polarised) to 7 s (420 k-points, spin-polarised, light settings) on 4 vCPUs (AMD EPYC), summing to 16 s.", "r²SCAN relaxation (4 atoms, 480 k-points, 5 steps): 8 s on 4 vCPUs (AMD EPYC).", "r²SCAN relaxation (4 atoms, 2,646 k-points, 6 steps): 12 s on 16 vCPUs (AMD EPYC).", "r²SCAN single point with band energies (4 atoms, 560 k-points, bands at 456 k-points): 9 s on 4 vCPUs (AMD EPYC).", "Together these used 6.3 vCPU-minutes."]}}